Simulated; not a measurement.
{"formula": "Pt3In2", "space_group": "P6_3/mmc", "property": "Seebeck coefficient against doping and temperature", "of": {"carriers": "electrons"}, "method": {"name": "Boltzmann equation at a constant relaxation time, on HSE06's bands with spin–orbit coupling, as our own script fitted them to its levels and r²SCAN's", "program": "The DFT code and BoltzTraP2 26.3.1", "known_error": "In our tests on five undoped semimetals at 300 K, it had the wrong sign in two, and missed the measured coefficients by 8 to 79 μV/K, while it gave another, Fe₂VAl, a false gap of about 1 eV. In later tests with the DFT code on ScAs and WSi₂, whose bands overlap by over 1 eV, it had the right signs, and missed their small coefficients by up to 7 μV/K. Our only test on a doped crystal whose bands overlap by over 0.1 eV in r²SCAN was Cu₃SbSe₄, which is really a semiconductor, and there it missed measured coefficients by up to 370 μV/K."}, "notes": ["Each mass is that of one parabolic band with as many electrons and the same conductivity or Seebeck coefficient. Those are of the electrons alone, and count the undoped crystal's own among them.", "The values without an axis are for grains of all orientations side by side.", "While one sign of carrier conducts, the coefficient depends on how the relaxation time changes with energy, and not on its length. The second set of values has scattering in proportion to the density of states, which in doped crystals missed measurements by more, nearly always falling short, and sometimes had the wrong sign. Among undoped semimetals it had the measured sign in CoSi, NbP, NbAs, TaAs and ScAs, but on r²SCAN's bands not in Fe₂VAl.", "Doping only moves the Fermi level in the static crystal's bands, which is crude at 10²¹ per cm³. Phonon drag and polarons are left out, and whether the crystal can be so doped or so heated isn't calculated."], "caution": "Some of these results are doubtful; see the notes after them.", "values": {"seebeck_coefficient_microvolt_per_K": null}, "structure": {"cell": {"a": 5.612, "c": 13.825}, "sites": [["Pt", "12k", 0.1657, 0.3314, 0.0905], ["In", "2b", 0, 0, 0.25], ["In", "2c", "1/3", "2/3", 0.25], ["In", "4f", "1/3", "2/3", 0.5823]], "relaxed_in": "r²SCAN", "starting_structure": "a calculated one from the Materials Project"}, "ground_state": {"method": "r²SCAN", "program": "dft", "energy_above_hull_meV_per_atom": 0, "magnetic_order": "none"}, "notes_on_the_results": {"notes": ["The interpolation misses further points by about 14 meV, which is more than our check allows. So the figures are only a guide, and aren't counted as this crystal's values.", "The bands are r²SCAN's, corrected by a fit to HSE06's own levels at 48 k-points. Near the edges the fit misses a point that is left out of it by about 13 meV, on average.", "The bands have an overlap of 0.71 eV, against an overlap of 0.50 eV in r²SCAN with spin–orbit coupling. A narrow gap or an overlap can change much with the method, and these results with it. HSE06 was made self-consistent on a thin k-mesh, which can widen a narrow gap by about 0.05 eV.", "Within 0.3 eV of their bottom, the conduction bands have minima at a point near k = (0.28, 0.28, 0) (6 valleys). Here k is in the reciprocal axes of the conventional cell. Valleys with a barrier of under 15 meV between them count as one.", "BoltzTraP2 interpolated the bands from 592 k-points that symmetry leaves distinct, and misses further points in and around the overlap by about 14 meV.", "If the real crystal has a gap, even HSE06 may leave it too narrow or closed, since the structure was relaxed without one, which can move the bonds that set it.", "The undoped crystal's own electrons and holes change the coefficient by 10 μV/K or more up to 10²¹ per cm³ at 300 K, up to 10²¹ at 600 K and up to 10²¹ at 900 K, and the second set's often at heavier doping and lower temperature too. Those values, of which some even have their sign reversed, hang on the overlap, and on giving electrons and holes the same relaxation time.", "The undoped values hang on the overlap, and the coefficient above all on the assumption that electrons and holes have the same relaxation time. At 900 K the two sets disagree even in its sign, so the bands alone don't settle it.", "The highest power factor is sought among the dopings of 10¹⁷ to 10²¹ per cm³ that give the coefficient the carriers' own sign, and leave the Fermi level within 0.5 eV of the overlap. At 300, 600 and 900 K it is still rising at one of those limits. At 300, 600 and 900 K its coefficient is under 100 μV/K in size, so the carriers' own conduction of heat would leave a poor thermoelectric."]}, "run_times": {"this_property": ["r²SCAN+SOC single point with band energies, 19 runs (20 atoms, 192 k-points): from 31 s (bands at 4 k-points) to 3.2 min (bands at 42 k-points) on 16 vCPUs, summing to 31 min.", "Gaussian-process model of a hybrid's correction to the bands, 4 runs: 3 s each on 4 vCPUs (AMD EPYC), summing to 12 s.", "HSE06+SOC single point with band energies, 7 runs (20 atoms, 18 k-points, bands at 6 k-points, light settings): 3.9 to 11 min each on 16 vCPUs, summing to 55 min.", "BoltzTraP2, band interpolation and Boltzmann transport (20 atoms, 21 bands, 592 irreducible k-points): 20 s on 4 vCPUs (AMD EPYC).", "BoltzTraP2, band interpolation and search for valleys (20 atoms, 21 bands, 592 irreducible k-points): 14 s on 4 vCPUs (AMD EPYC).", "Together these used 23 vCPU-hours."]}}